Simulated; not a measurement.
{"material": "amorphous Si₇₀La₂₁Al₉ oxynitride with 60% N", "family": "silicate glasses and oxynitrides", "design": {"base": "Si", "second": "Al", "second_percent": 9, "third": "La", "third_percent": 21, "fourth": null, "fourth_percent": 0, "nitrogen": 60}, "nominal_atomic_percent": {"Al": 3.71, "La": 8.67, "N": 35.24, "O": 23.49, "Si": 28.89}, "method": "One cell of this glass, which learned potentials quenched from the melt and DFT then relaxed. One cell's values scatter about the glass's. Springs kept the hot anions from pairing. So fast a quench leaves more disorder than a real glass has, and the composition may really crystallise or unmix. VASP then calculated the cells in r²SCAN+rVV10 at one k-point, without spin. A cell counts as relaxed if no force is over 0.15 eV/Å. A learned potential proposes how the ions follow a strain or a field, and directions in which it slides are pinned. That can leave one cell's modulus a fifth too high. The moduli are Voigt's averages, an upper bound. Neighbours are counted within 1.32 times the cation's usual distance to its three nearest anions, and their means are over the cations. The mean bond length averages each kind of bond's median. The formation energy is from the elements' crystals and molecules, whose runs had their own cutoff and k-meshes, with no correction. The electrons' responses are plain r²SCAN's. The spectrum is of independent electrons on a finer mesh, with the empty bands raised by HSE06's shift. Tauc's line is fitted where α is 30,000 to 200,000 per cm, and no gap is given where it ends well below the cells' lowest transitions. The index is at 633 nm, from ε∞ in a finite field, with that spectrum's dispersion.", "check_against_measurements": {"summary": "Against measurements on dense films and bulk glasses of oxides and oxynitrides, this method's mean error, and its root-mean-square error in a change, were: density 1% low and 5% (45 cases); Young's modulus 18% low and 21% (29 cases); index 1% high and 3% (34 cases); dielectric constant κ 3% low and 37% (76 cases); Tauc gap 13% low and 23% (31 cases, and 1 with no value). Over amorphous materials of all sorts, they were 1% high and 2% for 50 bond lengths, and 1% high and 13% for 53 coordination numbers. No formation energy or thermal conductivity was compared.", "properties": {"density": {"bar": "met", "least_change_taken_as_resolved": "12%"}, "Young's modulus": {"bar": "missed, with an error in a change of 21% (23% among films), against a bar of 11% and 64% for predicting no change", "least_change_taken_as_resolved": "26%"}, "refractive index": {"bar": "missed, with an error in a change of 4.1% among films, against a bar of 3.5% and 19% for predicting no change", "least_change_taken_as_resolved": "7%"}, "dielectric constant κ": {"bar": "missed, with an error in a change of 37% (45% among films), against a bar of 15% and 90% for predicting no change", "least_change_taken_as_resolved": "57%"}, "Tauc gap": {"bar": "missed, with an error in a change of 23%, against a bar of 9% and 39% for predicting no change", "least_change_taken_as_resolved": "26%"}, "mean bond length": {"bar": "missed, with an error in a change of 2.7% among films, against a bar of 2% and 22% for predicting no change", "least_change_taken_as_resolved": "4%"}, "mean coordination number": {"bar": "missed, with an error in a change of 13% (15% among films), against a bar of 10% and 69% for predicting no change", "least_change_taken_as_resolved": "17%"}}}, "atoms_in_the_cell": {"Al": 4, "La": 9, "N": 37, "O": 24, "Si": 30}, "density_g_per_cm3": 3.783, "youngs_modulus_gpa": 132.15, "mean_coordination": 4.581, "mean_bond_length_angstrom": 2.004, "formation_energy_ev_per_atom": -1.982, "static_dielectric_constant": 12.302, "refractive_index": 1.957, "tauc_gap_ev": 4.304, "bulk_modulus_gpa": 101.617, "shear_modulus_gpa": 51.49, "electronic_dielectric_constant": 3.719, "hse06_gap_between_levels_at_gamma_ev": 3.997, "failures": [], "structure_from_the_learned_potential": {"cubic_cell_side_angstrom": 11.089, "positions_angstrom": {"Al": [[5.978, 3.073, 5.319], [7.76, 1.033, 8.965], [4.817, 0.662, 7.185], [1.8, 3.019, 5.994]], "La": [[9.869, 5.106, 4.988], [8.506, 1.613, 0.979], [5.712, 8.833, 7.913], [3.314, 5.723, 10.762], [2.294, 6.695, 6.963], [8.732, 8.991, 10.521], [6.386, 10.855, 3.599], [10.885, 1.12, 4.444], [1.381, 7.01, 2.685]], "N": [[7.415, 2.821, 9.319], [3.802, 5.793, 3.485], [4.789, 7.173, 1.034], [10.506, 0.131, 1.899], [3.662, 1.113, 0.158], [2.205, 0.792, 5.383], [8.573, 0.339, 5.189], [7.322, 9.113, 4.97], [11.075, 2.831, 6.052], [6.562, 4.792, 8.032], [10.278, 9.58, 4.187], [6.286, 5.027, 2.143], [3.95, 0.888, 3.074], [2.794, 3.205, 4.435], [10.939, 3.46, 0.532], [9.668, 8.72, 6.419], [8.621, 6.824, 3.734], [2.464, 4.12, 7.219], [10.42, 5.861, 1.898], [7.639, 6.645, 6.229], [1.236, 5.617, 9.066], [3.857, 0.902, 8.79], [0.199, 2.914, 8.821], [1.74, 4.659, 2.238], [1.444, 9.121, 6.188], [2.284, 3.249, 10.06], [0.444, 6.873, 4.956], [4.766, 9.81, 1.95], [5.662, 4.803, 5.402], [7.345, 2.647, 6.354], [9.182, 1.312, 7.757], [5.824, 7.171, 3.885], [6.636, 0.286, 7.569], [4.768, 6.86, 6.519], [7.8, 8.256, 8.53], [4.183, 3.371, 2.045], [6.148, 1.958, 1.334]], "O": [[1.33, 1.929, 2.186], [3.036, 7.652, 9.087], [6.459, 2.687, 3.708], [1.972, 7.581, 0.359], [4.059, 10.245, 6.505], [9.894, 8.452, 1.769], [8.484, 4.29, 0.727], [6.365, 5.236, 10.587], [0.313, 8.058, 9.522], [10.507, 3.285, 3.276], [2.164, 9.99, 10.042], [9.266, 4.044, 7.486], [4.743, 3.466, 9.796], [4.752, 1.703, 5.637], [6.766, 8.949, 0.273], [8.203, 10.421, 2.345], [4.638, 9.609, 10.307], [8.285, 0.207, 10.379], [9.933, 5.869, 10.322], [0.753, 1.034, 10.893], [8.036, 6.809, 1.015], [9.996, 6.594, 7.835], [2.002, 10.475, 1.792], [3.017, 9.619, 4.085]], "Si": [[9.198, 6.976, 2.215], [7.735, 3.54, 7.729], [10.033, 4.924, 0.561], [8.738, 7.589, 7.326], [1.557, 4.016, 8.599], [0.928, 0.547, 1.366], [5.899, 3.368, 2.341], [0.7, 2.58, 10.396], [10.915, 6.484, 9.18], [7.939, 1.052, 6.567], [3.661, 2.229, 9.888], [0.576, 3.433, 2.142], [5.212, 6.41, 2.476], [6.191, 5.764, 6.717], [0.037, 8.484, 5.45], [6.247, 4.018, 9.515], [4.821, 6.169, 4.871], [3.404, 1.632, 4.532], [2.603, 10.192, 5.642], [3.113, 4.208, 3.109], [4.43, 1.696, 1.566], [3.398, 10.368, 2.677], [5.234, 8.831, 0.683], [7.264, 5.393, 0.832], [3.572, 10.851, 10.113], [9.737, 9.902, 2.58], [1.889, 8.373, 10.023], [7.356, 7.462, 4.626], [10.237, 2.638, 7.518], [8.861, 9.738, 5.283]]}}, "structure_relaxed_by_dft": {"cubic_cell_side_angstrom": 11.085, "positions_angstrom": {"Al": [[5.976, 3.069, 5.315], [7.757, 1.02, 8.973], [4.815, 0.657, 7.188], [1.813, 2.982, 6.006]], "La": [[9.876, 5.106, 5.009], [8.528, 1.624, 0.983], [5.717, 8.816, 7.962], [3.279, 5.672, 10.785], [2.294, 6.701, 6.961], [8.736, 8.964, 10.51], [6.375, 10.852, 3.622], [10.88, 1.126, 4.448], [1.372, 7.019, 2.69]], "N": [[7.406, 2.816, 9.326], [3.793, 5.79, 3.491], [4.774, 7.171, 1.032], [10.5, 0.147, 1.899], [3.659, 1.125, 0.151], [2.213, 0.806, 5.397], [8.567, 0.344, 5.192], [7.328, 9.108, 4.961], [11.072, 2.829, 6.046], [6.568, 4.794, 8.037], [10.282, 9.593, 4.186], [6.286, 5.037, 2.15], [3.958, 0.891, 3.071], [2.797, 3.203, 4.44], [10.921, 3.452, 0.527], [9.663, 8.702, 6.401], [8.642, 6.823, 3.729], [2.47, 4.103, 7.224], [10.425, 5.864, 1.865], [7.654, 6.618, 6.21], [1.247, 5.607, 9.077], [3.841, 0.911, 8.776], [0.205, 2.898, 8.818], [1.73, 4.66, 2.238], [1.446, 9.123, 6.191], [2.282, 3.255, 10.076], [0.46, 6.864, 4.972], [4.778, 9.813, 1.948], [5.633, 4.792, 5.413], [7.358, 2.669, 6.342], [9.167, 1.325, 7.759], [5.828, 7.166, 3.888], [6.637, 0.295, 7.57], [4.779, 6.862, 6.522], [7.809, 8.209, 8.526], [4.18, 3.38, 2.04], [6.152, 1.976, 1.318]], "O": [[1.331, 1.937, 2.193], [3.027, 7.652, 9.086], [6.468, 2.69, 3.704], [1.953, 7.584, 0.372], [4.061, 10.234, 6.509], [9.907, 8.457, 1.768], [8.461, 4.29, 0.726], [6.346, 5.255, 10.58], [0.297, 8.044, 9.516], [10.473, 3.27, 3.261], [2.127, 9.988, 10.03], [9.274, 4.044, 7.505], [4.727, 3.488, 9.777], [4.774, 1.686, 5.625], [6.733, 8.923, 0.193], [8.195, 10.421, 2.348], [4.594, 9.609, 10.312], [8.31, 0.201, 10.388], [9.906, 5.842, 10.28], [0.768, 1.031, 10.892], [8.031, 6.822, 1.012], [10.022, 6.576, 7.795], [2.013, 10.479, 1.788], [3.016, 9.631, 4.088]], "Si": [[9.208, 6.974, 2.202], [7.742, 3.536, 7.74], [10.012, 4.918, 0.542], [8.744, 7.562, 7.304], [1.557, 4.01, 8.6], [0.932, 0.555, 1.373], [5.902, 3.375, 2.334], [0.701, 2.574, 10.391], [10.912, 6.463, 9.159], [7.934, 1.065, 6.567], [3.653, 2.236, 9.875], [0.563, 3.436, 2.138], [5.202, 6.418, 2.478], [6.198, 5.752, 6.714], [0.046, 8.485, 5.448], [6.244, 4.023, 9.515], [4.823, 6.169, 4.87], [3.415, 1.634, 4.527], [2.603, 10.196, 5.654], [3.105, 4.206, 3.108], [4.435, 1.704, 1.555], [3.408, 10.37, 2.677], [5.213, 8.823, 0.673], [7.246, 5.408, 0.832], [3.541, 10.858, 10.103], [9.739, 9.908, 2.58], [1.876, 8.367, 10.025], [7.37, 7.455, 4.619], [10.24, 2.634, 7.514], [8.858, 9.739, 5.282]]}}, "run_times": ["melt and quench on the learned potential PET-MAD-S 1.6 (with VASP's single points, to correct its pressure), 6 runs (97 to 104 atoms): 5,345 to 9,428 s each on 4 vCPUs (AMD EPYC, Intel Xeon).", "r²SCAN+rVV10 relaxation in VASP, 6 runs (97 to 104 atoms): 480 to 593 s each on 16 vCPUs (AMD EPYC, Intel Xeon).", "r²SCAN response to a field in VASP, 4 runs (97 to 104 atoms): 949 to 1,945 s each on 16 vCPUs (AMD EPYC, Intel Xeon).", "r²SCAN+rVV10 force constants in VASP, 4 runs (97 to 104 atoms): 498 to 969 s each on 16 vCPUs (AMD EPYC, Intel Xeon).", "r²SCAN+rVV10 elastic constants in VASP, 6 runs (97 to 104 atoms): 885 to 2,642 s each on 16 vCPUs (AMD EPYC, Intel Xeon).", "HSE06 levels in VASP, 4 runs (97 to 104 atoms): 226 to 318 s each on 16 vCPUs (AMD EPYC).", "r²SCAN optical spectrum in VASP, 4 runs (97 to 104 atoms): 563 to 1,100 s each on 16 vCPUs (AMD EPYC, Intel Xeon)."]}